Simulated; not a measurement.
{"formula": "MnFeF5", "space_group": "C2/c", "property": "infrared spectrum", "method": {"name": "r²SCAN+U (U = 1.7 eV on Mn and 2.5 eV on Fe), from the harmonic vibrations at Γ and the Born charges, with those charges from Berry phases, and with the electronic permittivity in HSE06", "program": "dft", "known_error": "In our tests of r²SCAN on 200 measured infrared and Raman lines of 41 crystals, half of the frequencies were within 1.6% and nine in ten within 7%, soft ones worst, but no intensity was compared with a measurement; none of those tests was on a magnet."}, "notes": ["In our tests HSE06's electronic permittivity was 5% below the measured one in MnO, and 7 to 25% below PBEsol+U's in four oxides.", "By symmetry, the optical modes are 8Ag + 10Bg, seen in Raman spectra alone; and 10Au + 11Bu, seen in infrared spectra alone.", "Only a few kinds of bond are examined in naming a mode's motion, so it may also stretch others.", "The lines are at their harmonic, transverse frequencies. Stability away from Γ wasn't calculated. Intensities are areas, averaged over directions and for a mole of the formula as it's written. A relative one has the largest as 100, and is null where symmetry forbids the line. Brackets give the direction of the field that is absorbed. Only the main shares of the kinetic energy are given.", "The remaining notes are on the crystal's structure and ground state.", "A non-collinear magnetic order, of which none was calculated, may be lower.", "In our tests on five chlorides and bromides, the gap in r²SCAN with a U was up to 1.5 eV too narrow. We have tested no fluoride, whose gap may be several eV too narrow.", "r²SCAN+U can choose the wrong magnetic order, or give one to a crystal that really has none."], "structure": {"cell": {"a": 8.672, "b": 6.299, "c": 7.5, "beta": 115.89}, "sites": [["Mn", "4e", 0, 0.4653, 0.25], ["Fe", "4a", 0, 0, 0], ["F", "4e", 0, 0.1034, 0.25], ["F", "8f", 0.0216, 0.2998, 0.9613], ["F", "8f", 0.242, 0.0367, 0.6308]], "relaxed_in": "r²SCAN+U (U = 1.7 eV on Mn and 2.5 eV on Fe)", "starting_structure": "a calculated one from the Alexandria database"}, "values": {"infrared_active_lines": 21, "strongest_line_cm-1": 544, "its_intensity_km_per_mol": 702, "total_intensity_km_per_mol": 2413, "highest_polar_longitudinal_frequency_cm-1": 674, "lines": [{"frequency_cm-1": 48, "symmetry": "Bg", "relative_intensity": null, "raman_active": true, "kinetic_energy": "F 98%"}, {"frequency_cm-1": 65, "symmetry": "Bg", "relative_intensity": null, "raman_active": true, "kinetic_energy": "F 99%"}, {"frequency_cm-1": 68, "symmetry": "Bu (⊥ b)", "relative_intensity": 11, "raman_active": false, "kinetic_energy": "F 64%, Mn 21%, Fe 15%"}, {"frequency_cm-1": 90, "symmetry": "Ag", "relative_intensity": null, "raman_active": true, "kinetic_energy": "F 100%"}, {"frequency_cm-1": 112, "symmetry": "Au (∥ b)", "relative_intensity": 0, "raman_active": false, "kinetic_energy": "F 96%"}, {"frequency_cm-1": 116, "symmetry": "Bu (⊥ b)", "relative_intensity": 8, "raman_active": false, "kinetic_energy": "F 56%, Mn 38%"}, {"frequency_cm-1": 119, "symmetry": "Bg", "relative_intensity": null, "raman_active": true, "kinetic_energy": "F 54%, Mn 46%"}, {"frequency_cm-1": 136, "symmetry": "Bu (⊥ b)", "relative_intensity": 0, "raman_active": false, "kinetic_energy": "F 96%"}, {"frequency_cm-1": 142, "symmetry": "Au (∥ b)", "relative_intensity": 28, "raman_active": false, "kinetic_energy": "F 66%, Mn 28%"}, {"frequency_cm-1": 152, "symmetry": "Ag", "relative_intensity": null, "raman_active": true, "kinetic_energy": "F 97%"}, {"frequency_cm-1": 153, "symmetry": "Au (∥ b)", "relative_intensity": 2, "raman_active": false, "kinetic_energy": "F 93%"}, {"frequency_cm-1": 165, "symmetry": "Bu (⊥ b)", "relative_intensity": 15, "raman_active": false, "kinetic_energy": "Fe 53%, F 40%"}, {"frequency_cm-1": 165, "symmetry": "Ag", "relative_intensity": null, "raman_active": true, "kinetic_energy": "Mn 68%, F 32%"}, {"frequency_cm-1": 176, "symmetry": "Ag", "relative_intensity": null, "raman_active": true, "kinetic_energy": "F 75%, Mn 25%"}, {"frequency_cm-1": 196, "symmetry": "Au (∥ b)", "relative_intensity": 4, "raman_active": false, "kinetic_energy": "F 66%, Fe 25%"}, {"frequency_cm-1": 199, "symmetry": "Bu (⊥ b)", "relative_intensity": 8, "raman_active": false, "kinetic_energy": "F 93%"}, {"frequency_cm-1": 223, "symmetry": "Bu (⊥ b)", "relative_intensity": 23, "raman_active": false, "kinetic_energy": "F 68%, Mn 23%"}, {"frequency_cm-1": 228, "symmetry": "Bg", "relative_intensity": null, "raman_active": true, "kinetic_energy": "Mn 69%, F 31%"}, {"frequency_cm-1": 235, "symmetry": "Bg", "relative_intensity": null, "raman_active": true, "kinetic_energy": "F 73%, Mn 27%"}, {"frequency_cm-1": 237, "symmetry": "Au (∥ b)", "relative_intensity": 3, "raman_active": false, "kinetic_energy": "F 71%, Fe 23%", "motion": "stretches Mn–F"}, {"frequency_cm-1": 237, "symmetry": "Ag", "relative_intensity": null, "raman_active": true, "kinetic_energy": "F 97%"}, {"frequency_cm-1": 258, "symmetry": "Bg", "relative_intensity": null, "raman_active": true, "kinetic_energy": "F 61%, Mn 39%"}, {"frequency_cm-1": 262, "symmetry": "Bu (⊥ b)", "relative_intensity": 15, "raman_active": false, "kinetic_energy": "Fe 54%, F 43%"}, {"frequency_cm-1": 266, "symmetry": "Au (∥ b)", "relative_intensity": 3, "raman_active": false, "kinetic_energy": "F 49%, Fe 36%"}, {"frequency_cm-1": 267, "symmetry": "Bg", "relative_intensity": null, "raman_active": true, "kinetic_energy": "F 95%"}, {"frequency_cm-1": 290, "symmetry": "Au (∥ b)", "relative_intensity": 1, "raman_active": false, "kinetic_energy": "Fe 59%, F 35%"}, {"frequency_cm-1": 296, "symmetry": "Ag", "relative_intensity": null, "raman_active": true, "kinetic_energy": "F 100%", "motion": "stretches Mn–F"}, {"frequency_cm-1": 335, "symmetry": "Bu (⊥ b)", "relative_intensity": 0, "raman_active": false, "kinetic_energy": "Fe 48%, Mn 44%"}, {"frequency_cm-1": 383, "symmetry": "Au (∥ b)", "relative_intensity": 6, "raman_active": false, "kinetic_energy": "Fe 67%, F 26%", "motion": "stretches Fe–F"}, {"frequency_cm-1": 427, "symmetry": "Ag", "relative_intensity": null, "raman_active": true, "kinetic_energy": "F 99%", "motion": "stretches Mn–F and Fe–F"}, {"frequency_cm-1": 428, "symmetry": "Bg", "relative_intensity": null, "raman_active": true, "kinetic_energy": "F 100%", "motion": "stretches Fe–F"}, {"frequency_cm-1": 441, "symmetry": "Bu (⊥ b)", "relative_intensity": 39, "raman_active": false, "kinetic_energy": "F 77%, Fe 23%", "motion": "stretches Fe–F"}, {"frequency_cm-1": 464, "symmetry": "Bg", "relative_intensity": null, "raman_active": true, "kinetic_energy": "F 94%", "motion": "stretches Fe–F and Mn–F"}, {"frequency_cm-1": 467, "symmetry": "Au (∥ b)", "relative_intensity": 56, "raman_active": false, "kinetic_energy": "F 72%, Fe 28%", "motion": "stretches Fe–F"}, {"frequency_cm-1": 493, "symmetry": "Bu (⊥ b)", "relative_intensity": 10, "raman_active": false, "kinetic_energy": "F 85%", "motion": "stretches Fe–F"}, {"frequency_cm-1": 544, "symmetry": "Bu (⊥ b)", "relative_intensity": 100, "raman_active": false, "kinetic_energy": "F 80%, Fe 17%", "motion": "stretches Fe–F and Mn–F"}, {"frequency_cm-1": 558, "symmetry": "Ag", "relative_intensity": null, "raman_active": true, "kinetic_energy": "F 100%", "motion": "stretches Fe–F and Mn–F"}, {"frequency_cm-1": 563, "symmetry": "Au (∥ b)", "relative_intensity": 9, "raman_active": false, "kinetic_energy": "F 79%, Fe 21%", "motion": "stretches Fe–F"}, {"frequency_cm-1": 598, "symmetry": "Bg", "relative_intensity": null, "raman_active": true, "kinetic_energy": "F 96%", "motion": "stretches Fe–F and Mn–F"}]}, "ground_state": {"method": "r²SCAN+U", "program": "dft", "energy_above_hull_meV_per_atom": 17, "magnetic_order": "ferrimagnetic"}, "notes_on_the_results": {"notes": ["The Born charges, as means over directions and each element's atoms, are 2.46 for Mn, 3.56 for Fe and −1.20 for F. A line's dipole needn't follow from the mean Born charges, since their principal values run from −2.20 to −0.58 for F."]}, "run_times": {"this_property": ["r²SCAN+U finite-difference Γ-point phonons with their ground state (14 atoms, 84 k-points, spin-polarised): 3.1 min on 16 vCPUs (Intel Xeon).", "r²SCAN+U single point with Berry-phase polarisation, 22 runs (14 atoms, 144 k-points, spin-polarised): 13 to 34 s each on 16 vCPUs, summing to 8.8 min.", "HSE06 single point (14 atoms, 30 k-points, spin-polarised): 31 s on 16 vCPUs (Intel Xeon).", "HSE06 DFPT permittivity and Born charges with their ground state (14 atoms, 30 k-points, further k-points of its own for the field's response, spin-polarised): 2.7 min on 32 vCPUs (Intel Xeon).", "Together these used 4.8 vCPU-hours."]}}